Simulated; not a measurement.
{"step": "AlH3I* → AlH3* + I*", "face": "θ-CuAl₂(001)", "about": "Part of a network of reactions for the thermal atomic layer deposition of CuAl2 on itself. The slab was cut from the crystal at rev-vdW-DF2's lattice (a = 6.044, c = 4.870 Å), and is 7.1 Å thick, with its lowest 55% of atoms held and Al outermost. In rev-vdW-DF2 it had the lowest surface energy of 29 endings of 9 low-index faces that aren't polar, each in its smallest cell, at chemical potentials midway between those of the film's equilibria with its two neighbouring solids. In rev-vdW-DF2's tests of this slab with Cl, CO and an adatom, a finer k-mesh than the energies' moved an energy of adsorption by up to 0.07 eV (5.8%), a wider cell (where the site was the same) by 0.02 eV (1.8%), and more held layers by 0.10 eV (8.0%), where the percentages are of those energies' mean size. The film is taken to be this form of the crystal, though it may grow in another, or be amorphous.", "method": "Plane-wave PAW DFT in our DFT code. rev-vdW-DF2 made the structures and vibrations, from starts that learned potentials proposed, and r²SCAN+rVV10, optB88-vdW and RPBE are single points on those structures. optB88-vdW is close kin to rev-vdW-DF2, so their agreement shows little, and RPBE has no dispersion, so it binds large fragments too weakly. A star marks what is adsorbed. Each fragment is alone in its cell on a clean face, where a film that grows is crowded and rough. Energies are electronic, with no zero-point energy unless they say so. The slab is Al64Cu24, with its lowest 48 atoms held, in a cell of 1.46 nm² by 25 Å, with a dipole correction. Its k-mesh is 3×3 for structures and 3×3 for energies, which are extrapolated from a Gaussian smearing of 0.2 eV. Each energy had a search for lower electronic states. rev-vdW-DF2's also tested for a magnet, and the other methods have spin only where it found one. Wavenumbers are with the slab held still, so by the reduced mass the stretch of a bond to one of its atoms is too low, by up to about half where that atom is much the lighter. Reactants and products are each at their lowest found, and apart, from runs that aren't among those timed here. Atoms count as bonded within 1.22 times the sum of their covalent radii plus 0.1 Å, and hollows of different stacking aren't told apart.", "search": "The learned potential PET-MAD began 18 scans and 40 guesses with the bonds half made, and refined the lowest, which it also tried at 24 other places. Another learned potential climbed from 32 copies of the lowest tops. DFT tried 3 of the lowest paths, and a lower one may exist. Moves between sites and conformers are taken to be faster than the step. One calculator jumped between all these structures, which is the likely cause of any warning on its trajectory's energy.", "known_errors": ["Against 15 barriers of small molecules on Ru, Rh, Ir and NiAl, derived from measurements (three are those of functionals that match molecular beams, one of them RPBE), the mean absolute error was 0.41 eV (46% of the mean size) in rev-vdW-DF2, 0.50 (55%) in r²SCAN+rVV10, 0.35 (39%) in optB88-vdW and 0.16 (18%) in RPBE. On average rev-vdW-DF2 put the 7 from the gas 0.56 eV (77%) too low, the 5 splittings on the surface 0.29 eV (31%) too low and the 3 recombinations 0.28 eV (22%) too high. In rev-vdW-DF2, 29 differences between them of over 0.2 eV (0.87 on average) were 58% off, and 86% had the right sign. So rev-vdW-DF2 missed our pass mark (0.2 eV and 25%, with differences under 50% off and 85% right in sign). RPBE met it. Trends between faces are barely tested. No measured case had a halogen, a precursor or a large ligand, or was on Mo or a silicide.", "In all 26 whole reactions that were checked against tabulated enthalpies (of metal halides, carbonyls and RuO₄), all four methods put the way from the gaseous precursor to the film too far uphill, by a mean 1.6 to 1.9 eV a molecule (47% to 57% of the mean size). Their spread doesn't show this error, and how it's shared among the steps is unknown.", "A random 162 steps were searched again on PET-MAD alone, about three times as hard and from another seed. In rev-vdW-DF2 its top was over 0.1 eV lower (about 14% of a typical barrier) in 24, and that much higher in 11. Only 10 of the lower ones were converged saddles that lead to the products, and those were at most 0.5 eV lower.", "As a test of the program alone, VASP made r²SCAN+rVV10 single points on the same structures for 1099 steps of smaller fragments without spin. Its barriers differed from our DFT code's by a mean 0.004 eV (0.6% of their mean size), and by at most 0.03."], "outcome": "The top is a saddle that was converged on DFT's forces, with a negative curvature along its mode. DFT relaxations from its two sides gave the structures before and after it. Those could stop at 0.05 eV/Å, so either may be a shelf and no true minimum.", "top_above_the_reactants_eV": {"rev-vdW-DF2": 0.24, "r²SCAN+rVV10": 0.3, "optB88-vdW": 0.19, "RPBE": 0.22, "range": "0.11 eV, 46% of their mean size (0.11 eV without RPBE)"}, "reaction_energy_eV": {"rev-vdW-DF2": 0.09, "r²SCAN+rVV10": 0.1, "optB88-vdW": 0.1, "RPBE": 0.11, "range": "0.02 eV, of values near zero (0.01 eV without RPBE)", "signs": "agree"}, "rates": {"about": "By transition-state theory, at kT/h over the highest in free energy of the top and the two sides, with no tunnelling, diffusion or count of equivalent paths. Where two fragments meet, a constant is per site, and is to be multiplied by both coverages. The adsorbate's atoms vibrate harmonically on a rigid slab, with imaginary modes and those under 50 cm⁻¹ raised to that, which understates the entropy of what is loosely bound.", "°C": [200, 300, 400], "forward": {"rev-vdW-DF2_zero_point_change_to_the_top_eV": -0.03, "rev-vdW-DF2_prefactor_over_the_top_at_300_°C_per_s": "4.7e+12", "log10_rate_constant_per_s": {"rev-vdW-DF2": [10.3, 10.8, 11.1], "r²SCAN+rVV10": [9.7, 10.2, 10.6], "optB88-vdW": [10.9, 11.2, 11.5], "RPBE": [10.6, 11.0, 11.3], "range": [1.2, 1.0, 0.9], "range_without_RPBE": [1.2, 1.0, 0.9]}}, "backward": {"rev-vdW-DF2_zero_point_change_to_the_top_eV": 0.0, "rev-vdW-DF2_prefactor_over_the_top_at_300_°C_per_s": "4.0e+12", "log10_rate_constant_per_s": {"rev-vdW-DF2": [10.9, 11.2, 11.5], "r²SCAN+rVV10": [10.4, 10.8, 11.1], "optB88-vdW": [11.6, 11.8, 12.0], "RPBE": [11.4, 11.7, 11.8], "range": [1.2, 1.0, 0.9], "range_without_RPBE": [1.2, 1.0, 0.9]}}}, "in_rev-vdW-DF2": {"apart": {"AlH3I*": "Al to 4 Al and 1 Cu; H to 1 Al (×3); I to 1 Al", "AlH3*": "Al to 4 Al and 1 Cu; H to 1 Al (×3)", "I*": "I to 2 Al"}, "along_the_path": {"before": {"eV_against_the_top_on_the_structures_mesh": -0.18, "parting_Al1–I5_Å": 2.97, "bonded": "Al to 3 Al; H to 1 Al (×2); I to 1 Al"}, "top": {"eV_against_the_top_on_the_structures_mesh": 0.0, "parting_Al1–I5_Å": 4.14, "bonded": "Al to 3 Al; H to 1 Al (×2); I to 1 Al"}, "after": {"eV_against_the_top_on_the_structures_mesh": -0.06, "parting_Al1–I5_Å": 4.77, "bonded": "Al to 3 Al; H to 1 Al (×2); I to 2 Al"}}, "at_the_top": {"bonds_to_the_slab_Å": {"Al1–Al(s)": [2.6, 2.72, 3.01], "H2–Al(s)": [1.77], "H4–Al(s)": [1.78], "I5–Al(s)": [2.66]}, "own_bonds_Å": {"Al1–H2": 1.74, "Al1–H3": 1.59, "Al1–H4": 1.72}, "bader_charge_e": "not given, as its basins were doubtful", "work_function_eV": {"clean": 4.06, "with_it": 4.36}, "largest_move_of_a_slab_atom_Å": 0.37, "wavenumbers_cm-1": "22i 21 106 144 157 246 377 397 494 624 1045 1182 1309 1451 1871", "structure_Å": "Al1 0.00 0.00 2.16; H2 -0.90 -1.47 1.88; H3 0.47 0.05 3.68; H4 -1.32 1.08 1.89; I5 2.84 -2.99 2.55; Al(s) -1.68 1.58 0.22; Al(s) -0.81 -1.60 0.12; Al(s) 1.29 0.47 -0.06; Al(s) 2.35 -2.44 0.00"}}, "run_times": ["a search for a fragment's poses with the learned potential PET-MAD (93 atoms): 293 s on 16 vCPUs (AMD EPYC).", "a search for a step's saddles with the learned potential PET-MAD (93 atoms): 501 s on 16 vCPUs (AMD EPYC).", "rev-vdW-DF2 search for a saddle and its ends in our DFT code, with the learned potential PET-MAD choosing the steps, 2 runs (93 atoms): 293 to 837 s each on 16 vCPUs (AMD EPYC).", "rev-vdW-DF2 relaxation of a slab in our DFT code (88 atoms): 45 s on 16 vCPUs (AMD EPYC).", "rev-vdW-DF2 single point on a slab in our DFT code, with a search for lower electronic states, 3 runs (88 to 93 atoms): 29 to 361 s each on 16 vCPUs (AMD EPYC).", "r²SCAN+rVV10 single point on a slab in our DFT code, with a search for lower electronic states, 2 runs (88 to 93 atoms): 112 to 174 s each on 16 vCPUs (AMD EPYC).", "optB88-vdW single point on a slab in our DFT code, with a search for lower electronic states, 2 runs (88 to 93 atoms): 32 to 63 s each on 16 vCPUs (AMD EPYC).", "RPBE single point on a slab in our DFT code, with a search for lower electronic states, 2 runs (88 to 93 atoms): 34 to 58 s each on 16 vCPUs (AMD EPYC).", "searches for saddles and their ends with a learned potential, and not DFT (93 atoms): 18 s on one shared H100.", "rev-vdW-DF2 force constants of an adsorbate by finite differences in our DFT code (93 atoms): 994 s on 16 vCPUs (AMD EPYC)."]}